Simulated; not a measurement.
{"formula": "La6AgZn3", "space_group": "P2_1/m", "property": "orbital make-up of the electronic states", "method": {"name": "r²SCAN, with Löwdin's projections of the states", "program": "our DFT code", "known_error": "In our tests on 61 crystals, our DFT code and VASP agreed within 0.05 eV on a centre and 1 point on a share nine times in ten, but another choice of orbitals often changes a share by 10 to 60% of itself, and typically moves a centre by 0.1 eV, or by 0.3 for an early metal's d and 0.7 for a metal's p."}, "notes": ["Our DFT code projects the states on free atoms' orbitals, made orthogonal by Löwdin's method, and our own script averages over energy, so counts and shares are approximate.", "A shell's centre is the mean energy of the middle 80% of its filled states, over all its element's atoms, and its marks are the means around their 10% and 90% points. Its count includes its share of the bonds, so a formally empty shell has one too.", "In our tests against measurement (in arXiv:1505.05245 and arXiv:2007.11150), r²SCAN put the d states of Zn and Cd 1.6 to 3.2 eV too high.", "Energies are from the Fermi level, and states are counted down to −12 eV, or −17 for La 5d and Zn 3d. A shell may have gaps between its marks, so its centre is a mean and needn't be a level. Weight in a distant band can pull a mark far out, and the centre too.", "Densities of states are of both spins, and are converged to about 5%, except beside narrow peaks and in dips. Those at the Fermi level are averaged over about 0.1 eV, so beside a steep edge they take in its tail.", "The rest of the states lies in shells that aren't named, such as most elements' outer s, or in no orbital, as between the atoms. Most metals' empty p shells aren't projected on, so their neighbours' counts and shares take in part of that weight.", "The d shell of La is wide enough to take in part of the neighbours' states, so its weight in the filled states and at the Fermi level can be too high.", "The f shell of La is empty in the free atom, so its count is mixed in from other states, and its weight in the filled states and at the Fermi level depends much on the projection."], "values": {"filled_shells": {"La 5d": {"electrons_per_atom": 2.5, "centre_eV": -1.33, "lower_mark_eV": -4.2, "upper_mark_eV": -0.2}, "La 4f": {"electrons_per_atom": 0.1, "centre_eV": -0.88, "lower_mark_eV": -3.6, "upper_mark_eV": -0.1}, "Ag 4d": {"electrons_per_atom": 9.7, "centre_eV": -5.04, "lower_mark_eV": -5.2, "upper_mark_eV": -4.8}, "Zn 3d": {"electrons_per_atom": 9.9, "centre_eV": -7.05, "lower_mark_eV": -7.3, "upper_mark_eV": -6.8}}, "states_at_the_fermi_level_per_eV_per_atom": 0.95, "mean_states_per_eV_per_atom_in_ranges_from_the_fermi_level": {"−1.5 to 0 eV": 0.94, "−0.3 to 0 eV": 0.94, "0 to 0.3 eV": 1.01, "0 to 1.5 eV": 1.2}, "shares_at_the_fermi_level_percent": {"La 5d": 74, "La 4f": 8, "Ag 4d": 1, "Zn 3d": 1, "the rest": 16}, "states_at_the_fermi_level_per_eV_per_atom_of_its_element": {"La 5d": 1.18, "La 4f": 0.13, "Ag 4d": 0.1, "Zn 3d": 0.016}}, "structure": {"cell": {"a": 9.336, "b": 5.344, "c": 11.901, "beta": 108.71}, "sites": [["La", "2e", 0.027, 0.25, 0.4081], ["La", "2e", 0.2301, 0.25, 0.9942], ["La", "2e", 0.3784, 0.25, 0.3613], ["La", "2e", 0.4068, 0.25, 0.6271], ["La", "2e", 0.6654, 0.25, 0.1943], ["La", "2e", 0.8528, 0.25, 0.8267], ["Ag", "2e", 0.5479, 0.25, 0.9103], ["Zn", "2e", 0.1125, 0.25, 0.7126], ["Zn", "2e", 0.7359, 0.25, 0.5269], ["Zn", "2e", 0.9671, 0.25, 0.1258]], "relaxed_in": "r²SCAN", "starting_structure": "a calculated one from the Alexandria database"}, "ground_state": {"method": "r²SCAN", "program": "our DFT code", "energy_above_hull_meV_per_atom": 39, "magnetic_order": "none"}, "notes_on_the_results": {"notes": ["Within 1.5 eV of the Fermi level the density of states, per eV and atom and averaged over about 0.1 eV, is highest (2.12) at the upper end of that range. Within 1.5 eV of the Fermi level it is lowest (0.75) at the lower end of that range."]}, "run_times": {"this_property": ["Our DFT code, r²SCAN single point with density of states (20 atoms, 112 k-points, 576-point k-mesh for the density of states): 4.0 min on 16 vCPUs (Intel Xeon)."]}}